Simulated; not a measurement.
{"formula": "TiNb2Mn3", "space_group": "P4/mmm", "property": "magnetic ground state among collinear orders", "method": {"name": "r²SCAN", "program": "dft", "known_error": "On metals of V to Ni other than oxides and halides in our tests, it told rightly whether a magnet has a net moment or is an antiferromagnet in 82 of 96, made strong magnets' net moments 14% too large on average, and gave moments to 13 of 22 that have no magnetic order. Its competing phases and elements may have used any of our builds. Put on one zero, their energies agreed within 0.13 meV per atom in nine of ten, but about one magnetic run in fifty ended in another state."}, "notes": ["The moments are spins alone, and a site's is that within a sphere whose radius is about 0.4 of its atom's shortest bond.", "A label such as Mn1 counts that element's sites, in the structure's order.", "Moments that are too large can reverse the polarisation's sign, as they do in iron.", "In our tests r²SCAN made most magnetic metals' net moments too large, a few by over half. A weak moment can be several times too large, and even a large one may not be real."], "caution": "Some of these results are doubtful; see the notes after them.", "values": {"magnetic_order": "ferrimagnetic", "kind_of_order_is_decided_in_this_method": true, "net_moment_μB_per_formula_unit": 0.51, "magnetisation_T": 0.072, "site_moments_μB": {"Ti": -0.29, "Nb": -0.2, "Mn1": 0.36, "Mn2": 0.56}, "spin_polarisation_at_fermi_level_percent": -51, "list_of_orders": [{"order": "the ground state's order (spins opposed in all of the Mn2–Ti pairs at 2.61 Å)", "energy_meV_per_magnetic_atom": 0}, {"order": "no moments", "energy_meV_per_magnetic_atom": 4.9}]}, "structure": {"cell": {"a": 3.03, "c": 9.053}, "sites": [["Ti", "1a", 0, 0, 0], ["Nb", "2g", 0, 0, 0.3296], ["Mn", "1d", 0.5, 0.5, 0.5], ["Mn", "2h", 0.5, 0.5, 0.1656]], "relaxed_in": "r²SCAN", "starting_structure": "a calculated one from the Alexandria database"}, "ground_state": {"method": "r²SCAN", "program": "dft", "energy_above_hull_meV_per_atom": 54}, "notes_on_the_results": {"notes": ["By their coarse meshes of k-points, the list's energies can be several meV off.", "The polarisation is averaged over about 0.1 eV, and is negative since it favours the minority spin.", "Spins are opposed in all of the Mn2–Ti pairs at 2.61 Å and in none of the Mn2–Mn2 pairs at 3.00 Å. DFT often gives a metal weak moments that the real one lacks, so this one's may not be real.", "This is the lowest state found from 21 collinear starts. The list's distances and energies, per Ti or Mn atom, are from rougher runs with fewer k-points, on the structure relaxed from parallel spins. Some spins of a parallel start turned over by themselves, so there is no relaxed parallel state to compare with."]}}